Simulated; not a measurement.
{"about": "The threshold displacement energy is the least kinetic energy that one atom of a crystal has to be given for a defect to be left behind. It decides which ions and electrons damage the crystal in plasma etching, ion implantation and electron microscopy, and it depends strongly on the direction of the kick. This record gathers one atom's thresholds in all the directions that were calculated, each of which has a record of its own. Simulators of implantation and radiation damage take the mean over directions. The damage may be among any of the crystal's elements, and not only the struck one.", "case": "Ga, bonded to 4 As, in InGaAs2 (CuAu-ordered zinc blende structure)", "method": "Born–Oppenheimer molecular dynamics in r²SCAN, in VASP (plane waves to 300 eV, the PAW files In_d_GW, Ga, As, one mean-value k-point, no spin, and Gaussian smearing of 0.1 eV), in a cell of 144 atoms at the lattice constants of r²SCAN. One atom of the relaxed crystal is given the kick, and our own velocity Verlet integrator moves the atoms on VASP's forces. Friction on the half of the atoms that lie farthest from the kick stands in for the rest of the crystal. A trajectory ends once every atom is back on a site of its own element, though not necessarily its first one, or once the damage has stopped changing. What is left is then relaxed, and counts as damage if an atom is still out of place and the cell lies over 0.5 eV above the perfect one. The kick is raised in strides of 20%, or more while no atom gets far, and the first stride that leaves damage is halved. Where an atom first went over 1.8 bonds and came back, at under two thirds of the threshold, the kicks 9.5% on either side are tried too. This ordered crystal stands in for the alloy in chips, which is random.", "limits": "The nuclei are classical and start at rest, with no thermal or zero-point motion, which would blur the threshold. The electrons stay in their lowest state without spin, so excited states and doping play no part. The cell as a whole is neutral, though a vacancy and an interstitial in it can take opposite charges. Damage counts as lasting if it's still there at the end, however small the barrier to its healing, so much of it may not survive at room temperature. A stronger kick doesn't always leave more damage, and a narrow window of damage can be missed between the kicks that were tried, or below them.", "tests_of_the_method": "The cell's size, the friction and the rules for ending a trajectory were tested without DFT, on 180 thresholds in eight classical models of Si, diamond, SiC, GaN, CdTe, quartz and MgO, against longer runs in cells of about 4,000 atoms with no friction, and with the damage relaxed in both. Of the thresholds for any damage, 60% were the same and 86% within 20%, but 8% differed by over a factor of 1.5, and those for a vacancy and an interstitial did about as well. In the same models a search in steps of 9.5% found a lower window of damage in a tenth of the cases, a median 30% lower. The PAW files' errors at short range are from two free atoms' energy in r²SCAN, in VASP at 400 eV, less that with all electrons, in PySCF. Of 24 relaxed vacancy–interstitial pairs that were drawn at random (in Al2O3, AlN, GaAs, Ge, MgO, Si3N4, SiC, SiGe, SiO2), and run for 0.5 ps at about 250 K, 24 lasted. ", "lab_check": "In tetrahedral semiconductors this method passed its check against measurements. It sets r²SCAN's least threshold for a vacancy and an interstitial, over 10 to 16 directions, against one study's least threshold for each atom, as measured by irradiation with electrons: Si in Si, 10.4 against 12.9 eV (−19%, Loferski and Rappaport, Phys. Rev. 111, 432 (1958)); Ge in Ge, 9.52 against 14.5 eV (−34%, Loferski and Rappaport, Phys. Rev. 111, 432 (1958)); C in diamond, 31.1 against 35 eV (−11%, Phys. Rev. B 14, 3690 (1976)); C in SiC (3C), 18 against 21 eV (−14%, Limoge, C. R. Physique 9, 370 (2008)); As in GaAs, 10.4 against 10 eV (+4%, Barry et al., IEEE Trans. Nucl. Sci. 37, 1726 (1990)); P in InP, 10.4 against 8 eV (+30%, Massarani and Bourgoin, Phys. Rev. B 34, 2470 (1986)); Ga in GaN, 23.7 against 19 eV (+25%, IEEE Trans. Nucl. Sci. (2002)). The median error is 19%, against a pass mark of 25%. Of the 13 pairs whose measured values differ by a factor of 1.5 or more, 11 are in the right order, against a mark of 80%, and the error in their log ratios is 32% of those ratios' size, against a mark of 50%. Our rule for an empty site was changed after InP's first results had been seen. That is 7 of the 14 atoms that were planned, and the rest were left out for their cost and their little use in chips. Indium in InP wasn't among them, as its two measurements disagree (3 to 4 eV, and 6.7), but our 10.4 eV is at least 55% over both, and with 6.7 the pairs' order would just miss its mark. Our damage may be among any element and has to last only a picosecond or less, whereas a measurement is put down to one element, and sees only defects that last far longer.", "crystal_in_r²SCAN": {"name": "InGaAs2 (CuAu-ordered zinc blende structure)", "axes_in_which_directions_are_indexed_Å": {"a": [4.153, 4.153, 0.0], "b": [-4.153, 4.153, 0.0], "c": [0.0, 0.0, 5.921]}, "volume_per_atom_Å³": 25.53, "masses_Da": {"In": 114.82, "Ga": 69.72, "As": 74.92}, "shortest_distance_between_the_supercell's_images_Å": 17.2, "the_struck_atom's_bonds_Å": {"As": [2.48, 2.48, 2.48, 2.48]}, "the_struck_atom's_Bader_charge": 0.68, "mean_Bader_charges": {"In": 0.78, "Ga": 0.68, "As": -0.73}}, "threshold_in_r²SCAN_for_any_lasting_damage": {"least_found": {"eV": 7.24, "direction": "about 3° off [−1 −1 −1], 68° from pointing at a bonded neighbour"}, "mean_over_random_directions": {"eV": 16.5, "standard_error_eV": 3.2, "standard_error_as_percent": 20, "directions": 6, "note": "In 1 of its 6 directions, the kick empties a site of another element, and none of Ga."}}, "threshold_in_r²SCAN_for_a_vacancy_and_an_interstitial": {"least_found": {"eV": 7.24, "direction": "about 3° off [−1 −1 −1], 68° from pointing at a bonded neighbour"}, "mean_over_random_directions": {"eV": 18.5, "standard_error_eV": 3.2, "standard_error_as_percent": 17, "directions": 6, "note": "In 2 of its 6 directions, the kick empties a site of another element, and none of Ga."}}, "by_direction_in_r²SCAN": [{"direction": "about 3° off [1 1 1], 5° from pointing at a bonded neighbour", "unit_vector": [0.036, 0.791, 0.611], "for_any_lasting_damage_eV": 12.5, "for_a_vacancy_and_an_interstitial_eV": 15.0, "note": "The site that is emptied is one of As."}, {"direction": "about 3° off [−1 −1 −1], 68° from pointing at a bonded neighbour", "unit_vector": [-0.05, -0.803, -0.593], "for_any_lasting_damage_eV": 7.24, "for_a_vacancy_and_an_interstitial_eV": 7.24}, {"direction": "about 3° off [1 0 0], 51° from pointing at a bonded neighbour", "unit_vector": [0.742, 0.67, -0.014], "for_any_lasting_damage_eV": 16.4, "for_a_vacancy_and_an_interstitial_eV": 16.4}, {"direction": "about 3° off [0 0 1], 55° from pointing at a bonded neighbour", "unit_vector": [0.04, 0.033, 0.999], "for_any_lasting_damage_eV": 13.7, "for_a_vacancy_and_an_interstitial_eV": 13.7}, {"direction": "random direction 1, along [−0.61 −1 0.69], 12° from pointing at a bonded neighbour", "unit_vector": [0.202, -0.836, 0.511], "for_any_lasting_damage_eV": 15.0, "for_a_vacancy_and_an_interstitial_eV": 15.0, "note": "The site that is emptied is one of As."}, {"direction": "random direction 2, along [0.33 −1 −0.5], 25° from pointing at a bonded neighbour", "unit_vector": [0.806, -0.407, -0.43], "for_any_lasting_damage_eV": 11.4, "for_a_vacancy_and_an_interstitial_eV": 23.7, "note": "The site that is emptied is one of As.", "notes_on_the_results": {"doubts": ["The damage at 11.9 eV lies in a narrow window, since the next stronger kick that was tried, 14.3 eV, left none."]}}, {"direction": "random direction 3, along [0.79 −1 −0.08], 30° from pointing at a bonded neighbour", "unit_vector": [0.991, -0.115, -0.067], "for_any_lasting_damage_eV": 12.5, "for_a_vacancy_and_an_interstitial_eV": 12.5}, {"direction": "random direction 4, along [−0.41 −1 −0.02], 41° from pointing at a bonded neighbour", "unit_vector": [0.387, -0.922, -0.019], "for_any_lasting_damage_eV": 28.4, "for_a_vacancy_and_an_interstitial_eV": 28.4, "note": "In this direction the damage was watched three times as long as in others, since that of one kick had healed, or seemed to change, after the usual time.", "doubts": ["Some of these results are doubtful; see the notes after them."], "notes_on_the_results": {"doubts": ["At 29.7 eV the interstitial went so far that it ends nearer a periodic image of its vacancy than the vacancy itself."]}}, {"direction": "random direction 5, along [−0.75 1 0.93], 65° from pointing at a bonded neighbour", "unit_vector": [-0.792, 0.112, 0.6], "for_any_lasting_damage_eV": 7.93, "for_a_vacancy_and_an_interstitial_eV": 7.93}, {"direction": "random direction 6, along [0.32 −1 −0.62], 23° from pointing at a bonded neighbour", "unit_vector": [0.764, -0.392, -0.513], "for_any_lasting_damage_eV": 23.7, "for_a_vacancy_and_an_interstitial_eV": 23.7}], "structures": {"about": "Lengths are in Å, positions are Cartesian, and atoms are counted from 0.", "primitive_cell": {"symbols": ["In", "Ga", "As", "As"], "cell": [[4.1531, 0.0, 0.0], [0.0, 4.1531, 0.0], [0.0, 0.0, 5.9211]], "positions": [[0.0, 0.0, 0.0], [2.0765, 2.0765, 2.9606], [0.0, 2.0765, 1.5979], [2.0765, 0.0, 4.3232]]}, "struck_atom_of_the_primitive_cell": 1, "supercell_in_primitive_vectors": [[3, 0, 2], [0, 3, 2], [-3, 0, 2]], "struck_atom_of_the_supercell": {"number": 1, "starts_at": [-6.23, 2.077, 14.803]}}, "run_times": ["a leg of a r²SCAN trajectory in VASP, 264 runs (144 atoms): 400 to 4,069 s each on 32 vCPUs (AMD EPYC, Intel Xeon).", "r²SCAN relaxation after a trajectory, in VASP, 19 runs (144 atoms): 399 to 3,904 s each on 32 vCPUs (AMD EPYC, Intel Xeon)."]}